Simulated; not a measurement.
{"material": "amorphous SiO₂/largely crystalline HfO₂ with an oxide layer of 75% Ta and 25% Sn", "family": "dipole layers between amorphous silica and largely crystalline hafnia", "design": {"dopant": "Ta", "codopant": "Sn", "share": 25}, "added_cations_1e14_per_cm2": {"Sn": 1.81, "Ta": 5.44}, "method": "Learned potentials made this structure. NEP89 quenched the two films, and PET-MAD relaxed them, and then, with every mass set to 25 u, melted the middle of the stack at 5000 K, held it at 3200 K for 4.5 ps, cooled it to 1400 K in 9 ps and then to 100 K, and relaxed it. r²SCAN at 500 eV (PAW, Γ point, dipole correction) then relaxed it for up to 12 steps, towards 0.12 eV/Å. Atoms tagged 0 stayed where the potentials put them, and those tagged 2 moved as one body. The undoped stacks' and crystalline oxides' values were calculated beforehand in the DFT code, with the same PAW files. A threshold shift is the vacuum step of a blank, which is the same stack with a layer of HfO₂, less this stack's.", "check_against_measurements": "This method missed its check: for six elements, differences between mean shifts were 0.32 V off, where 0.25 was allowed and predicting no change gives 0.44. That supports a large change's direction, and not its size. The other quantities are unchecked. No measured shift was compared for Sn.", "limits": "There is no silicon channel, gate metal or fixed charge, and the layer was put at the interface by hand. The potentials have no explicit long-range electrostatics. PET-MAD's energies favour large dipoles more than r²SCAN's do, so it probably exaggerates differences between layers. The slab's free faces can set its gap. The melt's height is fixed by an assumed volume for each oxide, which the added thickness mostly repeats.", "note": "This is one small glass. Its step scatters from glass to glass by 0.6 to 1.2 V, depending on the layer, so only the mean of many is a prediction. A state's shares are as the DFT code divides it among the atoms, and another division would give other shares.", "zero_of_the_shifts": "The blank only adds HfO₂ to HfO₂, which should shift nothing, yet its vacuum step lies 0.26 ± 0.05 V from that of the stack with no layer, for an unknown cause. So the zero of these shifts is unsure by about that much, and those from the blank were mostly more negative than the measured ones. This layer's mean shift is negative from the blank and positive from the stack with no layer, so the calculation doesn't show which way it moves a threshold.", "threshold_shift_of_all_cells_V": {"mean": -0.155, "standard_error": 0.073, "cells": 118, "mean_from_the_stack_with_no_layer": 0.145}, "r2SCAN": {"vacuum_step_hafnia_less_silica_eV": -1.434, "slab_gap_eV": 3.609, "highest_filled_state_shares": {"O": 0.95, "Si": 0.0, "Hf": 0.04, "Sn": 0.0, "Ta": 0.01}, "lowest_empty_state_shares": {"O": 0.43, "Si": 0.01, "Hf": 0.06, "Sn": 0.16, "Ta": 0.34}, "threshold_shift_V": 0.418, "largest_force_left_eV_per_angstrom": 0.116, "dopants": {"Sn": {"effective_coordination_number": 5.12, "oxygen_bond_angstrom": 2.027, "share_of_its_oxygens_on_Si": 0.18, "share_of_its_oxygens_on_Hf": 0.64}, "Ta": {"effective_coordination_number": 5.14, "oxygen_bond_angstrom": 1.958, "share_of_its_oxygens_on_Si": 0.07, "share_of_its_oxygens_on_Hf": 0.67}}, "Si_O_Si_bridges": 45, "oxygens_on_one_Si": 6, "O_O_bonds": 0}, "structure_from_the_learned_potentials": {"cell_angstrom": [10.5, 10.5, 30.0], "elements": "O Si O O O Si Si Si Si O O Si O O O O Si O O O O O O Si O Si O O O O O Si O O O O Si O O Si O O Si O Si Si O O O Si Si Si Si O Si Si O Si O O O Si Si O O O O O O O O O O Hf O O O Hf Hf Hf O O O Hf O O O O Hf Hf Hf Hf O Hf Hf O O O O O Hf Hf O O O Hf Hf Hf O O O O O O O Hf O O O O O O O Hf O O Hf Hf Hf O O Hf O O O O Hf O O O O O O Hf O O O Sn O O O Ta O O Ta Sn O O Ta Ta Ta O O O O O O Ta O O O", "tags": "100111011111110000011000110101110111101010111000010100011101000001110001222211122121211111112122112221212221222211121112211212122111221122112212111111111111111111111111111", "positions_angstrom": [[4.84, 10.099, 12.191], [4.524, 10.298, 6.013], [1.972, 4.996, 6.559], [3.337, 0.025, 10.039], [2.499, 4.199, 11.259], [3.556, 3.219, 12.109], [3.104, 3.962, 7.129], [10.002, 6.579, 12.322], [5.917, 9.165, 11.3], [1.017, 8.628, 10.273], [8.732, 7.128, 13.176], [0.895, 8.946, 11.864], [3.127, 1.669, 12.142], [7.485, 3.066, 10.687], [4.598, 0.019, 7.651], [3.506, 0.895, 5.349], [0.924, 6.164, 7.024], [7.426, 4.479, 6.406], [9.435, 8.549, 8.723], [10.317, 5.038, 12.708], [7.348, 9.822, 11.503], [1.912, 10.171, 6.954], [0.801, 6.593, 8.593], [9.848, 1.529, 6.357], [0.792, 7.534, 12.642], [4.752, 4.854, 14.394], [3.828, 8.836, 5.788], [8.694, 1.451, 12.282], [4.62, 3.964, 6.462], [8.061, 3.853, 13.202], [4.37, 6.025, 10.603], [10.479, 7.604, 9.549], [3.237, 8.404, 8.307], [6.245, 1.948, 12.887], [5.92, 7.696, 11.879], [10.153, 2.723, 14.249], [3.353, 0.167, 11.658], [7.57, 10.186, 7.606], [5.796, 4.403, 15.559], [2.565, 8.672, 6.833], [9.999, 9.748, 12.103], [9.697, 3.078, 6.763], [7.566, 2.633, 12.255], [6.947, 5.568, 10.715], [5.684, 6.136, 11.589], [2.15, 1.126, 6.232], [9.974, 0.565, 7.67], [9.91, 5.659, 6.64], [6.497, 2.114, 6.993], [3.695, 4.608, 10.173], [7.138, 0.727, 6.422], [8.773, 0.081, 11.467], [8.919, 4.444, 7.112], [8.658, 4.427, 8.73], [4.135, 9.626, 8.935], [7.317, 4.339, 9.706], [5.445, 9.129, 9.752], [9.533, 4.168, 13.841], [6.092, 4.233, 8.608], [2.195, 9.77, 12.325], [2.488, 2.455, 7.128], [8.942, 10.105, 8.488], [6.124, 3.7, 7.065], [1.508, 7.546, 6.35], [8.492, 1.073, 5.578], [5.475, 5.555, 13.091], [8.957, 0.359, 9.9], [9.725, 6.758, 10.715], [3.309, 4.565, 8.594], [6.03, 0.002, 5.477], [0.724, 1.404, 5.5], [4.689, 3.468, 10.903], [3.566, 2.77, 22.833], [5.316, 3.887, 23.114], [0.069, 5.297, 22.632], [5.309, 5.258, 24.583], [1.851, 9.751, 20.937], [5.13, 2.726, 19.269], [6.968, 5.438, 20.414], [7.069, 1.304, 24.223], [7.066, 0.047, 22.642], [5.283, 1.295, 20.761], [1.815, 0.008, 24.595], [10.21, 5.224, 17.04], [7.063, 8.021, 22.824], [5.232, 4.057, 21.004], [5.248, 9.211, 20.933], [0.34, 7.258, 19.925], [0.068, 0.044, 20.379], [3.693, 0.024, 20.445], [10.468, 5.519, 20.633], [3.627, 5.335, 20.483], [3.554, 5.298, 22.632], [9.133, 2.834, 19.102], [8.82, 3.886, 23.117], [8.813, 5.26, 24.584], [1.825, 4.552, 21.03], [4.091, 9.65, 18.614], [8.821, 0.008, 24.594], [5.316, 0.008, 24.597], [5.314, 9.138, 23.124], [5.189, 7.945, 19.141], [3.563, 0.046, 22.64], [2.661, 1.994, 16.981], [0.068, 2.771, 22.835], [3.56, 6.549, 24.218], [1.816, 3.888, 23.12], [9.029, 7.93, 19.27], [0.068, 0.048, 22.636], [0.062, 8.022, 22.827], [5.32, 2.451, 24.643], [1.808, 7.701, 24.647], [7.096, 7.034, 18.815], [3.455, 4.06, 18.876], [0.571, 1.805, 19.346], [3.567, 1.301, 24.223], [7.126, 2.33, 19.535], [8.88, 9.361, 20.875], [1.83, 4.785, 17.171], [1.819, 2.45, 24.651], [5.314, 7.698, 24.645], [8.212, 9.274, 16.564], [8.771, 4.101, 20.837], [7.061, 6.551, 24.213], [9.034, 1.37, 20.638], [7.059, 5.297, 22.628], [7.174, 0.53, 20.594], [8.814, 9.139, 23.12], [0.068, 1.299, 24.224], [7.005, 9.822, 18.946], [5.307, 6.604, 20.691], [5.98, 0.477, 14.193], [7.07, 2.772, 22.83], [8.81, 7.7, 24.644], [0.05, 0.168, 15.964], [8.616, 6.575, 20.733], [1.812, 9.139, 23.121], [3.562, 8.021, 22.833], [9.569, 5.052, 15.199], [7.462, 1.203, 15.405], [1.813, 5.259, 24.594], [8.817, 2.451, 24.65], [3.327, 6.784, 19.056], [0.062, 6.552, 24.217], [6.009, 4.593, 18.725], [8.518, 1.429, 17.641], [4.999, 6.835, 17.276], [9.5, 1.782, 15.85], [4.139, 0.799, 14.949], [9.842, 7.171, 17.512], [3.662, 5.762, 15.238], [7.091, 0.116, 17.176], [0.182, 4.374, 19.008], [7.077, 9.296, 14.068], [3.823, 0.377, 16.752], [6.628, 5.518, 17.051], [5.34, 1.45, 17.662], [10.343, 9.548, 18.564], [1.856, 2.94, 18.342], [0.472, 9.019, 16.734], [8.284, 8.061, 14.803], [2.279, 9.817, 16.683], [10.498, 2.99, 17.139], [1.833, 7.448, 16.645], [3.122, 1.748, 19.496], [7.401, 6.764, 15.719], [3.89, 3.673, 13.625], [3.102, 6.232, 17.021], [10.158, 8.28, 15.167], [8.397, 4.605, 17.759], [5.572, 9.862, 16.279]]}, "structure_after_r2SCAN": {"cell_angstrom": [10.5, 10.5, 30.0], "elements": "O Si O O O Si Si Si Si O O Si O O O O Si O O O O O O Si O Si O O O O O Si O O O O Si O O Si O O Si O Si Si O O O Si Si Si Si O Si Si O Si O O O Si Si O O O O O O O O O O Hf O O O Hf Hf Hf O O O Hf O O O O Hf Hf Hf Hf O Hf Hf O O O O O Hf Hf O O O Hf Hf Hf O O O O O O O Hf O O O O O O O Hf O O Hf Hf Hf O O Hf O O O O Hf O O O O O O Hf O O O Sn O O O Ta O O Ta Sn O O Ta Ta Ta O O O O O O Ta O O O", "tags": "100111011111110000011000110101110111101010111000010100011101000001110001222211122121211111112122112221212221222211121112211212122111221122112212111111111111111111111111111", "positions_angstrom": [[4.838, 10.042, 12.142], [4.524, 10.298, 6.013], [1.972, 4.996, 6.559], [3.315, -0.004, 10.03], [2.458, 4.143, 11.235], [3.502, 3.129, 12.053], [3.104, 3.962, 7.129], [9.926, 6.523, 12.224], [5.917, 9.089, 11.257], [1.007, 8.601, 10.276], [8.639, 7.072, 13.042], [0.874, 8.877, 11.87], [3.051, 1.588, 12.101], [7.468, 2.994, 10.619], [4.598, 0.019, 7.651], [3.506, 0.895, 5.349], [0.924, 6.164, 7.024], [7.426, 4.479, 6.406], [9.435, 8.549, 8.723], [10.213, 4.964, 12.532], [7.378, 9.686, 11.362], [1.912, 10.171, 6.954], [0.801, 6.593, 8.593], [9.848, 1.529, 6.357], [0.732, 7.438, 12.591], [4.674, 4.778, 14.306], [3.828, 8.836, 5.788], [8.565, 1.347, 12.295], [4.62, 3.964, 6.462], [7.966, 3.774, 13.131], [4.36, 5.959, 10.584], [10.47, 7.602, 9.528], [3.237, 8.404, 8.307], [6.111, 1.917, 12.757], [5.874, 7.634, 11.86], [10.116, 2.69, 14.096], [3.322, 0.089, 11.646], [7.57, 10.186, 7.606], [5.697, 4.332, 15.482], [2.565, 8.672, 6.833], [9.996, 9.716, 12.11], [9.697, 3.078, 6.763], [7.472, 2.556, 12.184], [6.952, 5.514, 10.721], [5.668, 6.074, 11.56], [2.15, 1.126, 6.232], [9.974, 0.565, 7.67], [9.91, 5.659, 6.64], [6.497, 2.114, 6.993], [3.664, 4.556, 10.167], [7.138, 0.727, 6.422], [8.761, 0.014, 11.44], [8.919, 4.444, 7.112], [8.658, 4.427, 8.73], [4.135, 9.626, 8.935], [7.32, 4.306, 9.69], [5.431, 9.076, 9.721], [9.458, 4.116, 13.691], [6.092, 4.233, 8.608], [2.207, 9.653, 12.332], [2.488, 2.455, 7.128], [8.942, 10.105, 8.488], [6.124, 3.7, 7.065], [1.508, 7.546, 6.35], [8.492, 1.073, 5.578], [5.437, 5.466, 13.036], [8.996, 0.364, 9.898], [9.666, 6.743, 10.633], [3.309, 4.565, 8.594], [6.03, 0.002, 5.477], [0.724, 1.404, 5.5], [4.633, 3.375, 10.848], [3.424, 2.808, 22.601], [5.174, 3.924, 22.883], [-0.073, 5.334, 22.401], [5.167, 5.295, 24.352], [1.714, 9.794, 20.708], [5.005, 2.736, 19.031], [6.836, 5.46, 20.206], [6.927, 1.341, 23.992], [6.924, 0.085, 22.41], [5.15, 1.314, 20.524], [1.673, 0.045, 24.364], [10.112, 5.244, 16.847], [6.921, 8.058, 22.593], [5.081, 4.067, 20.777], [5.093, 9.232, 20.711], [0.196, 7.26, 19.686], [-0.074, 0.071, 20.168], [3.559, 0.052, 20.223], [10.318, 5.529, 20.405], [3.492, 5.346, 20.255], [3.412, 5.335, 22.401], [8.996, 2.842, 18.878], [8.677, 3.923, 22.885], [8.67, 5.298, 24.352], [1.69, 4.569, 20.796], [3.973, 9.674, 18.394], [8.679, 0.046, 24.362], [5.174, 0.046, 24.365], [5.171, 9.176, 22.892], [5.048, 7.953, 18.926], [3.421, 0.084, 22.408], [2.5, 1.953, 16.757], [-0.074, 2.808, 22.603], [3.417, 6.586, 23.986], [1.674, 3.926, 22.889], [8.882, 7.96, 19.048], [-0.074, 0.086, 22.404], [-0.08, 8.06, 22.596], [5.178, 2.488, 24.412], [1.666, 7.738, 24.416], [6.957, 7.048, 18.576], [3.337, 4.101, 18.604], [0.448, 1.81, 19.138], [3.425, 1.339, 23.992], [6.992, 2.327, 19.286], [8.742, 9.386, 20.658], [1.684, 4.739, 16.941], [1.677, 2.488, 24.419], [5.172, 7.736, 24.414], [8.086, 9.247, 16.39], [8.621, 4.126, 20.613], [6.919, 6.589, 23.981], [8.896, 1.4, 20.429], [6.917, 5.334, 22.397], [7.042, 0.555, 20.377], [8.672, 9.176, 22.888], [-0.074, 1.337, 23.992], [6.887, 9.822, 18.75], [5.173, 6.62, 20.465], [5.856, 0.428, 14.047], [6.928, 2.809, 22.598], [8.667, 7.738, 24.413], [-0.047, 0.154, 15.802], [8.473, 6.607, 20.501], [1.67, 9.176, 22.889], [3.42, 8.059, 22.602], [9.484, 5.042, 15.015], [7.363, 1.188, 15.232], [1.671, 5.296, 24.363], [8.675, 2.489, 24.419], [3.175, 6.808, 18.853], [-0.08, 6.59, 23.986], [5.891, 4.602, 18.536], [8.424, 1.4, 17.454], [4.868, 6.826, 17.089], [9.393, 1.754, 15.66], [3.986, 0.756, 14.737], [9.686, 7.197, 17.284], [3.563, 5.704, 15.085], [6.968, 0.11, 16.983], [0.069, 4.373, 18.795], [7.021, 9.292, 13.888], [3.683, 0.358, 16.54], [6.524, 5.536, 16.888], [5.203, 1.435, 17.435], [10.216, 9.553, 18.363], [1.717, 2.933, 18.109], [0.35, 8.99, 16.547], [8.181, 8.038, 14.645], [2.174, 9.744, 16.48], [10.356, 2.983, 16.939], [1.682, 7.365, 16.441], [2.999, 1.787, 19.272], [7.248, 6.74, 15.512], [3.837, 3.579, 13.565], [2.979, 6.185, 16.855], [10.059, 8.289, 14.957], [8.294, 4.63, 17.574], [5.463, 9.858, 16.055]]}, "run_times": ["melt and quench of 2 cells with the learned potential PET-MAD, 64 runs (171 atoms): 2,475 to 5,397 s each on 4 vCPUs (AMD EPYC, Intel Xeon).", "r²SCAN relaxation, 128 runs (171 atoms): 139 to 2,448 s each on 16 vCPUs (AMD EPYC, Intel Xeon).", "HSE06 single point, 4 runs (171 atoms): 484 to 1,053 s each on 16 vCPUs (AMD EPYC, Intel Xeon)."]}